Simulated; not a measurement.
{"formula": "Ba2LaInSe4", "space_group": "P2/m", "property": "effective masses", "method": {"name": "r²SCAN+rVV10 without spin–orbit coupling or phonons, as the bare bands' conductivity masses, averaged over each edge's carriers at 300 K", "program": "The DFT code and BoltzTraP2 26.3.1"}, "notes": ["A carrier's mass is the harmonic mean over directions.", "The distance to the next band is the least at one k-point, among the states within 0.1 eV of the edge.", "Coordinates of k are in the reciprocal axes of the conventional cell."], "caution": "Some of these results are doubtful; see the notes after them.", "values": {"electron_mass_mₑ": 0.51, "electron_masses_by_direction_mₑ": {"along b": 0.35, "along [101]": 0.36, "at 2° from [10−1]": 3.4}, "electron_density_of_states_mass_mₑ": 0.72, "effective_density_of_conduction_states_at_300_K_per_cm3": 1.5e+19, "conduction_bottom_at": "Γ", "distance_to_the_next_conduction_band_eV": 1.36, "hole_mass_mₑ": 0.4, "hole_masses_by_direction_mₑ": {"at 2° from the normal to the ab plane": 0.28, "along b": 0.41, "at 2° from a": 0.73}, "hole_density_of_states_mass_mₑ": 0.41, "effective_density_of_valence_states_at_300_K_per_cm3": 6.6e+18, "valence_top_at": "zone-boundary point k = (0, 0, 0.5)", "distance_to_the_next_valence_band_eV": 1.53}, "structure": {"cell": {"a": 7.658, "b": 4.544, "c": 8.048, "beta": 108.99}, "sites": [["Ba", "1a", 0, 0, 0], ["Ba", "1f", 0, 0.5, 0.5], ["La", "1e", 0.5, 0.5, 0], ["In", "1g", 0.5, 0, 0.5], ["Se", "2m", 0.2703, 0, 0.7685], ["Se", "2n", 0.264, 0.5, 0.2341]], "relaxed_in": "r²SCAN+rVV10", "starting_structure": "a calculated one from the Alexandria database"}, "ground_state": {"method": "r²SCAN+rVV10", "program": "dft", "energy_above_hull_meV_per_atom": 115, "magnetic_order": "none"}, "notes_on_the_results": {"notes": ["The gap of these bands, 0.22 eV, is well under HSE06's with spin–orbit coupling, 0.51, so a light band's mass is probably too light.", "The remaining notes are on the crystal's structure and ground state.", "In r²SCAN+rVV10, a gap as narrow as this crystal's is often half the real one, or less."], "on_the_method": {"known_error": "These bands' gap is far from HSE06's, which our tests don't cover, and a light band's mass can then be off by a factor of two or more."}}, "run_times": {"this_property": ["r²SCAN+rVV10 single point with band energies, 6 runs (8 atoms, 96 k-points): from 8 s (bands at 63 k-points) to 17 s (bands at 320 k-points) on 16 vCPUs (AMD EPYC), summing to 75 s.", "BoltzTraP2, band interpolation and Boltzmann transport (8 atoms, 2 bands, 662 irreducible k-points): 35 s on 4 vCPUs (AMD EPYC).", "Together these used 22 vCPU-minutes."]}}